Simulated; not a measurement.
{"material": "amorphous SiO₂/largely crystalline HfO₂ with an oxide layer of 50% Dy and 50% Pa", "family": "dipole layers between amorphous silica and largely crystalline hafnia", "design": {"dopant": "Dy", "codopant": "Pa", "share": 50}, "added_cations_1e14_per_cm2": {"Dy": 3.63, "Pa": 3.63}, "method": "Learned potentials made this structure. NEP89 quenched the two films, and PET-MAD relaxed them, and then, with every mass set to 25 u, melted the middle of the stack at 5000 K, held it at 3200 K for 4.5 ps, cooled it to 1400 K in 9 ps and then to 100 K, and relaxed it. r²SCAN in our DFT code at 500 eV (PAW, Γ point, dipole correction) then relaxed it for up to 12 steps, towards 0.12 eV/Å. Atoms tagged 0 stayed where the potentials put them, and those tagged 2 moved as one body. The undoped stacks' and crystalline oxides' values were calculated beforehand in our DFT code, with the same PAW files. A threshold shift is the vacuum step of a blank, which is the same stack with a layer of HfO₂, less this stack's. The learned potential is poor for open 4f shells, so it melted Y in place of Dy, and only the DFT relaxation tells the two apart. There Dy is trivalent, with its 4f electrons held in the core, so their levels are left out of the gap.", "check_against_measurements": "This method missed its check: for six elements, differences between mean shifts were 0.32 V off, where 0.25 was allowed and predicting no change gives 0.44. That supports a large change's direction, and not its size. The other quantities are unchecked. Measured with Dy alone, in other stacks: about −0.25 V from a 1 nm cap, of which an unknown share reached the interface (Van Elshocht et al., Journal of Vacuum Science and Technology B 27, 209, 2009). No measured shift was compared for Pa.", "limits": "There is no silicon channel, gate metal or fixed charge, and the layer was put at the interface by hand. The potentials have no explicit long-range electrostatics. PET-MAD's energies favour large dipoles more than r²SCAN's do, so it probably exaggerates differences between layers. The slab's free faces can set its gap. The melt's height is fixed by an assumed volume for each oxide, which the added thickness mostly repeats.", "note": "This is one small glass. Its step scatters from glass to glass by 0.6 to 1.2 V, depending on the layer, so only the mean of many is a prediction. A state's shares are as our DFT code divides it among the atoms, and another division would give other shares.", "caution": "Some of these results are doubtful; see the notes after them.", "zero_of_the_shifts": "The blank only adds HfO₂ to HfO₂, which should shift nothing, yet its vacuum step lies 0.26 ± 0.05 V from that of the stack with no layer, for an unknown cause. So the zero of these shifts is unsure by about that much, and those from the blank were mostly more negative than the measured ones. This layer's mean shift is negative from the blank and positive from the stack with no layer, so the calculation doesn't show which way it moves a threshold.", "threshold_shift_of_all_cells_V": {"mean": -0.192, "standard_error": 0.068, "cells": 128, "mean_from_the_stack_with_no_layer": 0.073}, "r2SCAN": {"vacuum_step_hafnia_less_silica_eV": -0.765, "slab_gap_eV": 2.609, "highest_filled_state_shares": {"O": 0.95, "Si": 0.0, "Hf": 0.05, "Dy": 0.0, "Pa": 0.0}, "lowest_empty_state_shares": {"O": 0.1, "Si": 0.0, "Hf": 0.01, "Dy": 0.0, "Pa": 0.89}, "threshold_shift_V": -0.91, "largest_force_left_eV_per_angstrom": 0.119, "dopants": {"Dy": {"effective_coordination_number": 4.88, "oxygen_bond_angstrom": 2.225, "share_of_its_oxygens_on_Si": 0.63, "share_of_its_oxygens_on_Hf": 0.32}, "Pa": {"effective_coordination_number": 5.65, "oxygen_bond_angstrom": 2.199, "share_of_its_oxygens_on_Si": 0.3, "share_of_its_oxygens_on_Hf": 0.65}}, "Si_O_Si_bridges": 41, "oxygens_on_one_Si": 14, "O_O_bonds": 0}, "structure_from_the_learned_potentials": {"cell_angstrom": [10.5, 10.5, 30.0], "elements": "O O O Si O O O Si Si Si O O O O Si O O O O O O O O O O Si Si O O O Si Si O Si O O Si O O O Si Si Si O Si O O Si O O O O O O O O Si O Si O O Si Si O Si O Si Si O Si O O O Hf O O Hf O O Hf O O O Hf O O Hf Hf Hf O O Hf Hf O O O Hf Hf O O O O O O O Hf O Hf Hf Hf O O O O O O O Hf O O Hf O O Hf O Hf O O O Hf Hf O Hf O O O O O O O O Hf Hf O O Dy O O O O O O Pa Pa O Pa O Pa O Dy O Dy O Dy O O O O", "tags": "100111011010110110000010100110101110001000001010011100100010110000110111221221111112122221112211212222122111121212221111221121111111212112222121111111111111111111111111", "positions_angstrom": [[5.974, 10.229, 14.99], [8.244, 7.063, 5.356], [1.873, 1.411, 7.175], [10.39, 4.984, 13.173], [0.664, 4.745, 11.741], [2.2, 6.329, 10.407], [1.326, 9.439, 7.444], [7.12, 6.638, 10.914], [9.76, 2.471, 9.831], [7.905, 9.722, 8.652], [8.455, 1.778, 10.473], [9.821, 8.393, 6.634], [5.968, 6.473, 17.044], [9.105, 2.539, 15.172], [4.308, 3.884, 6.565], [2.187, 0.376, 12.149], [5.151, 3.592, 10.698], [9.495, 9.501, 8.981], [7.973, 9.884, 5.441], [5.726, 4.216, 5.841], [7.394, 2.097, 5.708], [3.8, 10.243, 7.67], [7.39, 5.086, 14.873], [7.485, 3.846, 7.758], [7.307, 5.734, 9.551], [7.238, 3.66, 6.145], [0.405, 1.994, 6.925], [0.569, 1.748, 10.571], [5.997, 1.277, 11.407], [1.698, 5.361, 7.911], [4.693, 9.303, 14.987], [2.68, 9.256, 8.292], [2.628, 3.832, 10.174], [2.369, 9.553, 13.082], [6.715, 5.72, 12.315], [7.784, 0.582, 7.771], [1.443, 4.853, 6.381], [3.001, 4.612, 5.87], [6.585, 3.236, 13.073], [8.394, 4.509, 5.366], [8.338, 4.94, 8.616], [3.43, 1.327, 7.565], [1.965, 6.646, 8.85], [0.536, 7.417, 8.908], [7.507, 0.676, 11.233], [4.382, 4.26, 8.168], [9.369, 4.083, 9.632], [0.031, 8.687, 8.037], [7.431, 8.528, 7.613], [2.159, 9.932, 9.719], [4.104, 4.973, 15.099], [3.155, 5.104, 12.525], [0.649, 3.451, 6.288], [0.347, 5.81, 5.578], [7.28, 9.968, 10.117], [4.195, 2.248, 6.478], [9.213, 5.822, 5.893], [9.158, 5.789, 7.52], [5.431, 2.647, 12.018], [9.852, 1.128, 6.044], [0.083, 9.708, 11.322], [1.205, 0.248, 10.861], [8.248, 0.815, 6.217], [3.086, 7.684, 8.232], [8.273, 8.459, 6.198], [10.147, 2.132, 8.32], [2.195, 4.902, 11.277], [4.051, 3.408, 9.522], [3.798, 1.894, 9.037], [7.413, 4.642, 13.327], [8.933, 4.368, 12.875], [4.864, 7.768, 14.438], [9.4, 1.064, 22.368], [5.476, 9.901, 23.069], [5.075, 2.724, 20.57], [4.203, 2.758, 24.266], [5.676, 6.221, 22.756], [3.867, 9.033, 16.381], [1.206, 9.225, 14.181], [2.918, 2.756, 17.782], [5.749, 7.454, 10.855], [0.688, 4.386, 14.423], [10.191, 7.662, 18.728], [3.096, 7.784, 24.013], [1.174, 1.544, 17.329], [1.308, 4.434, 22.573], [5.57, 2.688, 22.726], [8.03, 1.021, 23.904], [0.638, 6.43, 22.556], [8.667, 7.509, 16.361], [7.704, 2.207, 19.901], [7.418, 0.104, 20.025], [2.856, 4.437, 23.876], [3.657, 9.739, 24.461], [9.151, 3.898, 22.088], [9.851, 7.792, 21.918], [0.238, 2.632, 22.833], [0.491, 1.19, 19.287], [6.275, 8.17, 23.558], [7.124, 6.009, 24.253], [4.062, 4.341, 22.23], [6.59, 4.407, 22.349], [0.208, 2.559, 20.696], [8.99, 9.542, 23.866], [1.402, 8.379, 23.103], [9.094, 9.274, 17.424], [2.649, 1.612, 19.452], [3.555, 7.691, 20.337], [9.087, 3.703, 20.008], [8.251, 7.643, 23.428], [8.558, 10.346, 15.879], [9.399, 2.691, 24.386], [3.317, 9.465, 19.645], [1.725, 2.767, 24.438], [1.826, 6.193, 24.317], [1.38, 0.775, 22.898], [7.45, 6.889, 21.668], [8.664, 7.638, 20.249], [1.443, 1.955, 14.757], [4.641, 3.834, 18.268], [10.487, 9.871, 22.304], [4.13, 7.811, 22.354], [2.215, 4.347, 19.331], [4.26, 0.597, 20.203], [6.414, 0.078, 24.644], [0.071, 3.24, 16.294], [3.664, 1.943, 16.17], [1.907, 6.736, 16.437], [4.993, 6.176, 20.605], [4.074, 4.468, 20.189], [6.399, 2.777, 18.381], [9.798, 5.641, 20.106], [8.162, 4.335, 23.751], [6.756, 2.274, 16.552], [6.693, 0.96, 22.339], [1.821, 6.769, 20.764], [3.31, 6.643, 18.609], [6.924, 2.774, 24.234], [9.554, 6.067, 23.764], [4.08, 0.962, 22.39], [4.281, 6.049, 24.275], [7.856, 5.711, 16.69], [2.955, 1.158, 24.037], [5.657, 9.718, 20.96], [5.725, 0.821, 18.845], [0.069, 7.663, 11.402], [9.939, 5.23, 16.793], [8.49, 9.46, 21.203], [1.971, 4.053, 16.637], [4.129, 2.478, 12.928], [8.534, 7.331, 11.146], [10.099, 3.154, 18.338], [2.929, 3.342, 14.513], [0.951, 5.969, 18.62], [0.66, 10.141, 20.479], [7.512, 1.228, 14.813], [10.338, 6.606, 13.348], [4.029, 6.67, 16.5], [9.157, 0.352, 18.745], [0.216, 7.515, 15.336], [7.626, 4.479, 18.433], [4.465, 6.912, 12.453], [3.58, 10.091, 14.071], [1.998, 0.044, 15.897], [8.001, 0.425, 12.748], [2.689, 8.201, 12.284], [0.456, 9.241, 16.748], [7.63, 8.753, 18.904]]}, "structure_after_r2SCAN": {"cell_angstrom": [10.5, 10.5, 30.0], "elements": "O O O Si O O O Si Si Si O O O O Si O O O O O O O O O O Si Si O O O Si Si O Si O O Si O O O Si Si Si O Si O O Si O O O O O O O O Si O Si O O Si Si O Si O Si Si O Si O O O Hf O O Hf O O Hf O O O Hf O O Hf Hf Hf O O Hf Hf O O O Hf Hf O O O O O O O Hf O Hf Hf Hf O O O O O O O Hf O O Hf O O Hf O Hf O O O Hf Hf O Hf O O O O O O O O Hf Hf O O Dy O O O O O O Pa Pa O Pa O Pa O Dy O Dy O Dy O O O O", "tags": "100111011010110110000010100110101110001000001010011100100010110000110111221221111112122221112211212222122111121212221111221121111111212112222121111111111111111111111111", "positions_angstrom": [[6.152, 10.564, 14.958], [8.244, 7.063, 5.356], [1.873, 1.411, 7.175], [10.575, 5.071, 13.16], [0.801, 4.645, 11.764], [2.162, 6.362, 10.416], [1.326, 9.439, 7.444], [7.167, 6.661, 10.909], [9.806, 2.503, 9.832], [7.905, 9.722, 8.652], [8.507, 1.795, 10.467], [9.821, 8.393, 6.634], [6.308, 6.621, 17.01], [9.465, 2.585, 15.206], [4.308, 3.884, 6.565], [2.348, 0.426, 12.05], [5.298, 3.562, 10.641], [9.495, 9.501, 8.981], [7.973, 9.884, 5.441], [5.726, 4.216, 5.841], [7.394, 2.097, 5.708], [3.8, 10.243, 7.67], [7.598, 5.095, 14.898], [7.485, 3.846, 7.758], [7.325, 5.74, 9.559], [7.238, 3.66, 6.145], [0.405, 1.994, 6.925], [0.64, 1.81, 10.55], [6.092, 1.267, 11.474], [1.698, 5.361, 7.911], [4.926, 9.572, 14.923], [2.68, 9.256, 8.292], [2.747, 3.87, 10.189], [2.625, 9.623, 12.983], [6.899, 5.761, 12.352], [7.784, 0.582, 7.771], [1.443, 4.853, 6.381], [3.001, 4.612, 5.87], [6.789, 3.278, 13.032], [8.394, 4.509, 5.366], [8.338, 4.94, 8.616], [3.43, 1.327, 7.565], [1.965, 6.646, 8.85], [0.536, 7.417, 8.908], [7.599, 0.674, 11.241], [4.382, 4.26, 8.168], [9.391, 4.107, 9.628], [0.031, 8.687, 8.037], [7.431, 8.528, 7.613], [2.136, 9.909, 9.713], [4.362, 5.419, 14.894], [3.265, 5.169, 12.491], [0.649, 3.451, 6.288], [0.347, 5.81, 5.578], [7.308, 9.98, 10.126], [4.195, 2.248, 6.478], [9.213, 5.822, 5.893], [9.158, 5.789, 7.52], [5.589, 2.686, 12.007], [9.852, 1.128, 6.044], [0.119, 9.826, 11.386], [1.258, 0.31, 10.855], [8.248, 0.815, 6.217], [3.086, 7.684, 8.232], [8.273, 8.459, 6.198], [10.147, 2.132, 8.32], [2.29, 4.946, 11.26], [4.134, 3.394, 9.521], [3.798, 1.894, 9.037], [7.602, 4.685, 13.344], [9.128, 4.408, 12.926], [5.217, 8.037, 14.466], [9.884, 1.073, 22.293], [5.96, 9.909, 22.994], [5.532, 2.735, 20.475], [4.686, 2.767, 24.191], [6.159, 6.23, 22.681], [4.088, 9.312, 16.309], [1.467, 9.292, 14.086], [3.275, 2.871, 17.732], [5.769, 7.415, 10.92], [0.935, 4.628, 14.441], [10.609, 7.67, 18.582], [3.58, 7.792, 23.938], [1.52, 1.68, 17.252], [1.792, 4.443, 22.498], [6.053, 2.696, 22.651], [8.514, 1.03, 23.829], [1.122, 6.439, 22.481], [8.985, 7.591, 16.261], [8.181, 2.263, 19.849], [7.898, 0.156, 20.009], [3.34, 4.446, 23.8], [4.141, 9.747, 24.386], [9.653, 3.923, 22.022], [10.335, 7.807, 21.847], [0.721, 2.641, 22.758], [0.966, 1.167, 19.241], [6.759, 8.178, 23.483], [7.608, 6.017, 24.178], [4.546, 4.35, 22.155], [7.074, 4.415, 22.274], [0.648, 2.534, 20.612], [9.474, 9.551, 23.791], [1.885, 8.387, 23.028], [9.423, 9.331, 17.353], [3.118, 1.557, 19.292], [4.001, 7.676, 20.283], [9.548, 3.751, 19.962], [8.735, 7.651, 23.352], [8.724, 10.398, 15.878], [9.882, 2.7, 24.311], [3.826, 9.437, 19.547], [2.209, 2.776, 24.363], [2.31, 6.201, 24.242], [1.864, 0.784, 22.823], [7.93, 6.897, 21.587], [9.149, 7.66, 20.186], [1.727, 2.222, 14.724], [5.051, 3.837, 18.212], [10.971, 9.88, 22.23], [4.613, 7.82, 22.28], [2.662, 4.328, 19.29], [4.739, 0.59, 20.105], [6.897, 0.087, 24.569], [0.426, 3.382, 16.238], [4.009, 2.254, 16.012], [2.259, 6.909, 16.462], [5.447, 6.183, 20.521], [4.5, 4.487, 20.123], [6.811, 2.827, 18.379], [10.258, 5.696, 20.052], [8.646, 4.343, 23.676], [7.11, 2.379, 16.526], [7.177, 0.968, 22.264], [2.27, 6.759, 20.677], [3.733, 6.627, 18.532], [7.407, 2.782, 24.159], [10.038, 6.076, 23.688], [4.563, 0.97, 22.315], [4.765, 6.058, 24.2], [8.168, 5.804, 16.666], [3.439, 1.166, 23.962], [6.131, 9.749, 20.894], [6.229, 0.834, 18.792], [0.076, 7.779, 11.322], [10.267, 5.393, 16.706], [8.98, 9.48, 21.144], [2.334, 4.252, 16.621], [4.296, 2.627, 12.936], [8.566, 7.403, 11.068], [10.651, 3.463, 18.313], [3.205, 3.627, 14.491], [1.344, 5.955, 18.509], [1.158, 10.116, 20.396], [7.824, 1.348, 14.784], [10.513, 6.698, 13.243], [4.384, 6.952, 16.478], [9.619, 0.41, 18.687], [0.535, 7.549, 15.286], [8.026, 4.551, 18.38], [4.667, 6.894, 12.665], [3.808, 10.264, 13.95], [2.216, 0.212, 15.732], [8.156, 0.449, 12.736], [3.027, 8.255, 12.273], [0.743, 9.375, 16.6], [8.067, 8.794, 18.882]]}, "notes_on_the_results": {"known_limit": "Where our DFT code holds a lanthanide's 4f shell in the core, it uses pslibrary's PAW files with an added f projector. That projector was set by agreement with VASP, so a repeat in VASP isn't wholly independent. "}, "run_times": ["melt and quench of 2 cells with the learned potential PET-MAD, 64 runs (168 atoms): 2,068 to 5,717 s each on 4 vCPUs (AMD EPYC, Intel Xeon).", "r²SCAN relaxation in our DFT code, 128 runs (168 atoms): 324 to 1,745 s each on 16 vCPUs (AMD EPYC, Intel Xeon).", "HSE06 single point in our DFT code, 4 runs (168 atoms): 558 to 1,203 s each on 16 vCPUs (AMD EPYC, Intel Xeon)."]}